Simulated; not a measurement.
{"material": "amorphous SiO₂/largely crystalline HfO₂ with an oxide layer of 75% Mo and 25% Ge", "family": "dipole layers between amorphous silica and largely crystalline hafnia", "design": {"dopant": "Ge", "codopant": "Mo", "share": 75}, "added_cations_1e14_per_cm2": {"Ge": 1.81, "Mo": 5.44}, "method": "Learned potentials made this structure. NEP89 quenched the two films, and PET-MAD relaxed them, and then, with every mass set to 25 u, melted the middle of the stack at 5000 K, held it at 3200 K for 4.5 ps, cooled it to 1400 K in 9 ps and then to 100 K, and relaxed it. r²SCAN at 500 eV (PAW, Γ point, dipole correction) then relaxed it for up to 12 steps, towards 0.12 eV/Å. Atoms tagged 0 stayed where the potentials put them, and those tagged 2 moved as one body. The undoped stacks' and crystalline oxides' values were calculated beforehand in the DFT code, with the same PAW files. A threshold shift is the vacuum step of a blank, which is the same stack with a layer of HfO₂, less this stack's.", "check_against_measurements": "This method missed its check: for six elements, differences between mean shifts were 0.32 V off, where 0.25 was allowed and predicting no change gives 0.44. That supports a large change's direction, and not its size. The other quantities are unchecked. No measured shift was compared for Ge. No measured shift was compared for Mo.", "limits": "There is no silicon channel, gate metal or fixed charge, and the layer was put at the interface by hand. The potentials have no explicit long-range electrostatics. PET-MAD's energies favour large dipoles more than r²SCAN's do, so it probably exaggerates differences between layers. The slab's free faces can set its gap. The melt's height is fixed by an assumed volume for each oxide, which the added thickness mostly repeats.", "note": "This is one small glass. Its step scatters from glass to glass by 0.6 to 1.2 V, depending on the layer, so only the mean of many is a prediction. A state's shares are as the DFT code divides it among the atoms, and another division would give other shares.", "zero_of_the_shifts": "The blank only adds HfO₂ to HfO₂, which should shift nothing, yet its vacuum step lies 0.26 ± 0.05 V from that of the stack with no layer, for an unknown cause. So the zero of these shifts is unsure by about that much, and those from the blank were mostly more negative than the measured ones. This layer's mean shift is negative from the blank and positive from the stack with no layer, so the calculation doesn't show which way it moves a threshold.", "threshold_shift_of_all_cells_V": {"mean": -0.179, "standard_error": 0.084, "cells": 123, "mean_from_the_stack_with_no_layer": 0.086}, "r2SCAN": {"vacuum_step_hafnia_less_silica_eV": -0.653, "slab_gap_eV": 2.006, "highest_filled_state_shares": {"O": 0.95, "Si": 0.0, "Hf": 0.05, "Ge": 0.0, "Mo": 0.0}, "lowest_empty_state_shares": {"O": 0.38, "Si": 0.02, "Hf": 0.0, "Ge": 0.0, "Mo": 0.6}, "threshold_shift_V": -0.897, "largest_force_left_eV_per_angstrom": 0.104, "dopants": {"Ge": {"effective_coordination_number": 3.97, "oxygen_bond_angstrom": 1.748, "share_of_its_oxygens_on_Si": 0.62, "share_of_its_oxygens_on_Hf": 0.12}, "Mo": {"effective_coordination_number": 4.33, "oxygen_bond_angstrom": 1.804, "share_of_its_oxygens_on_Si": 0.37, "share_of_its_oxygens_on_Hf": 0.41}}, "Si_O_Si_bridges": 39, "oxygens_on_one_Si": 18, "O_O_bonds": 0}, "structure_from_the_learned_potentials": {"cell_angstrom": [10.5, 10.5, 30.0], "elements": "O O Si O O O O O O O Si O O O Si Si O O Si Si O O Si Si O O Si O Si Si O Si Si Si Si Si O Si Si O Si O Si O O O O O Si O O O O O O Si O O O O O O O Si O O Si O O O O O Hf O O Hf O O O O O Hf Hf Hf O Hf O O O O Hf O O O Hf O O Hf Hf O O O O O O O Hf O O O Hf Hf Hf O O O O O O O O Hf O O O Hf Hf Hf O Hf O Hf O O Hf O O O O Hf Hf Hf O O O Ge O Mo O O Ge O O O O O O O O O O Mo O O Mo Mo Mo O O O O O Mo O", "tags": "010111010010110100001001011111000111000000000101000011110111110111111000211212212211112222212211112211211212211121122121221121121222211211221221111111111111111111111111111111", "positions_angstrom": [[8.918, 8.432, 8.197], [4.043, 0.224, 12.202], [9.775, 1.052, 6.963], [8.372, 7.636, 10.819], [0.044, 8.868, 10.336], [6.068, 10.178, 10.596], [4.837, 8.443, 7.795], [8.803, 6.164, 13.004], [6.283, 1.078, 8.411], [0.777, 1.049, 6.376], [7.675, 9.125, 14.87], [5.702, 6.305, 5.366], [0.43, 0.274, 13.496], [4.916, 6.499, 9.773], [7.134, 6.383, 6.239], [10.055, 0.415, 14.861], [3.78, 4.45, 5.112], [2.109, 9.531, 5.251], [1.842, 8.138, 6.092], [5.511, 2.351, 7.765], [7.406, 8.316, 13.455], [2.535, 3.349, 7.065], [4.111, 5.93, 5.762], [8.733, 3.247, 10.147], [6.579, 3.515, 7.542], [3.431, 9.513, 16.351], [0.487, 1.512, 9.706], [5.44, 2.068, 11.168], [8.521, 7.657, 12.461], [9.519, 7.835, 9.615], [4.159, 5.885, 7.386], [8.142, 3.76, 7.264], [2.794, 3.078, 8.634], [9.629, 3.454, 15.01], [3.797, 5.11, 13.629], [9.502, 4.878, 12.327], [8.94, 2.442, 6.664], [2.239, 0.499, 5.949], [9.228, 8.556, 6.606], [8.087, 7.658, 5.837], [5.133, 6.892, 8.229], [8.111, 5.044, 6.239], [3.501, 2.99, 5.801], [4.367, 2.756, 8.834], [4.866, 2.257, 6.291], [10.278, 2.811, 10.347], [2.849, 6.98, 5.443], [7.833, 1.903, 10.292], [3.508, 9.333, 8.124], [3.264, 0.193, 7.23], [6.653, 6.576, 7.781], [2.259, 8.384, 7.661], [4.524, 8.224, 11.581], [0.46, 5.221, 11.682], [3.851, 5.783, 12.179], [4.542, 9.72, 11.014], [0.204, 7.961, 6.149], [2.179, 4.375, 9.457], [3.25, 6.163, 16.64], [4.168, 3.548, 13.255], [8.447, 8.27, 16.075], [9.872, 8.491, 12.814], [8.663, 4.085, 8.775], [6.392, 1.194, 10.102], [3.588, 9.775, 9.683], [8.403, 4.324, 11.281], [3.904, 6.853, 10.991], [1.92, 1.817, 9.069], [9.62, 3.715, 13.438], [9.102, 10.183, 6.354], [2.8, 1.732, 5.018], [9.939, 0.973, 8.583], [10.334, 8.02, 24.555], [4.87, 1.225, 17.406], [8.589, 10.345, 21.28], [6.834, 2.772, 24.558], [10.249, 4.775, 19.936], [1.587, 4.065, 24.929], [3.334, 1.297, 23.168], [5.127, 10.439, 21.309], [10.332, 9.272, 22.972], [3.334, 2.771, 24.555], [6.88, 3.824, 20.935], [1.724, 6.302, 19.694], [8.575, 9.178, 18.438], [8.602, 6.374, 19.728], [8.584, 1.626, 24.982], [3.334, 6.548, 23.17], [6.835, 6.547, 23.169], [8.582, 9.315, 24.93], [8.584, 5.435, 23.457], [6.242, 10.028, 19.025], [10.335, 6.549, 23.166], [1.583, 1.624, 24.98], [6.842, 8.758, 17.542], [8.616, 2.705, 21.225], [5.326, 2.605, 20.718], [10.303, 9.104, 20.781], [3.334, 8.021, 24.557], [5.083, 1.625, 24.981], [1.51, 10.468, 21.273], [8.558, 5.541, 17.694], [10.333, 1.298, 23.169], [6.7, 5.006, 19.264], [2.092, 1.26, 17.279], [5.084, 6.875, 24.982], [3.416, 3.773, 20.851], [6.833, 9.27, 22.973], [10.333, 4.022, 22.975], [10.403, 7.278, 19.069], [6.952, 9.133, 20.842], [4.896, 1.0, 19.52], [6.835, 8.02, 24.556], [0.529, 9.849, 18.942], [0.715, 7.24, 16.165], [5.08, 4.066, 24.93], [8.58, 4.067, 24.932], [3.32, 7.515, 19.343], [6.834, 1.298, 23.17], [5.138, 5.132, 21.328], [8.586, 6.874, 24.982], [5.084, 0.184, 23.457], [7.631, 2.829, 18.386], [10.361, 2.127, 19.341], [3.334, 4.021, 22.972], [1.638, 1.018, 19.462], [5.073, 6.447, 19.668], [1.582, 0.185, 23.454], [5.001, 5.802, 14.517], [5.084, 5.435, 23.457], [5.083, 9.315, 24.93], [8.582, 0.186, 23.456], [6.833, 4.02, 22.974], [0.167, 10.056, 16.054], [3.308, 8.926, 20.888], [1.582, 9.316, 24.928], [8.263, 5.323, 21.363], [1.463, 2.635, 21.187], [3.334, 9.27, 22.972], [10.334, 2.771, 24.558], [10.173, 8.739, 17.416], [1.583, 5.435, 23.457], [1.582, 6.875, 24.982], [8.704, 7.87, 21.063], [2.064, 8.865, 12.358], [4.912, 5.953, 16.246], [0.91, 0.606, 10.961], [10.274, 3.214, 20.757], [2.404, 5.202, 14.443], [3.723, 1.331, 14.616], [1.21, 5.678, 10.152], [8.54, 10.454, 14.518], [1.903, 5.218, 21.33], [0.168, 4.514, 15.641], [5.685, 4.425, 16.794], [6.899, 7.523, 19.389], [10.372, 6.454, 9.288], [3.323, 10.244, 19.368], [10.061, 1.961, 15.319], [6.229, 1.605, 13.689], [3.515, 5.056, 19.341], [1.497, 5.69, 16.172], [5.106, 7.896, 21.083], [8.184, 3.718, 15.758], [7.427, 4.205, 17.389], [0.618, 9.616, 12.018], [3.508, 0.701, 16.357], [2.395, 6.94, 10.396], [1.287, 5.226, 17.846], [3.228, 2.278, 19.474], [5.637, 7.057, 17.362], [6.342, 9.493, 15.716], [4.75, 1.813, 12.96], [1.498, 7.896, 21.047]]}, "structure_after_r2SCAN": {"cell_angstrom": [10.5, 10.5, 30.0], "elements": "O O Si O O O O O O O Si O O O Si Si O O Si Si O O Si Si O O Si O Si Si O Si Si Si Si Si O Si Si O Si O Si O O O O O Si O O O O O O Si O O O O O O O Si O O Si O O O O O Hf O O Hf O O O O O Hf Hf Hf O Hf O O O O Hf O O O Hf O O Hf Hf O O O O O O O Hf O O O Hf Hf Hf O O O O O O O O Hf O O O Hf Hf Hf O Hf O Hf O O Hf O O O O Hf Hf Hf O O O Ge O Mo O O Ge O O O O O O O O O O Mo O O Mo Mo Mo O O O O O Mo O", "tags": "010111010010110100001001011111000111000000000101000011110111110111111000211212212211112222212211112211211212211121122121221121121222211211221221111111111111111111111111111111", "positions_angstrom": [[8.918, 8.432, 8.197], [4.242, 0.129, 12.183], [9.775, 1.052, 6.963], [8.535, 7.598, 10.801], [0.194, 8.832, 10.215], [6.194, 10.087, 10.516], [4.837, 8.443, 7.795], [8.838, 6.11, 13.009], [6.283, 1.078, 8.411], [0.777, 1.049, 6.376], [8.116, 9.181, 14.815], [5.702, 6.305, 5.366], [0.895, 0.031, 13.468], [4.981, 6.417, 9.741], [7.134, 6.383, 6.239], [10.566, 0.358, 14.818], [3.78, 4.45, 5.112], [2.109, 9.531, 5.251], [1.842, 8.138, 6.092], [5.511, 2.351, 7.765], [7.744, 8.447, 13.389], [2.535, 3.349, 7.065], [4.111, 5.93, 5.762], [8.767, 3.226, 10.132], [6.579, 3.515, 7.542], [3.898, 9.329, 16.229], [0.495, 1.52, 9.692], [5.558, 1.995, 11.091], [8.75, 7.612, 12.43], [9.623, 7.814, 9.561], [4.159, 5.885, 7.386], [8.142, 3.76, 7.264], [2.794, 3.078, 8.634], [10.047, 3.34, 14.945], [4.226, 4.964, 13.567], [9.527, 4.816, 12.33], [8.94, 2.442, 6.664], [2.239, 0.499, 5.949], [9.228, 8.556, 6.606], [8.087, 7.658, 5.837], [5.133, 6.892, 8.229], [8.111, 5.044, 6.239], [3.501, 2.99, 5.801], [4.367, 2.756, 8.834], [4.866, 2.257, 6.291], [10.333, 2.86, 10.293], [2.849, 6.98, 5.443], [7.939, 1.834, 10.241], [3.508, 9.333, 8.124], [3.264, 0.193, 7.23], [6.653, 6.576, 7.781], [2.259, 8.384, 7.661], [4.708, 8.127, 11.531], [0.456, 5.223, 11.656], [4.108, 5.639, 12.128], [4.677, 9.63, 10.975], [0.204, 7.961, 6.149], [2.197, 4.356, 9.458], [3.731, 5.944, 16.56], [4.7, 3.436, 13.253], [8.932, 8.24, 15.926], [10.209, 8.281, 12.716], [8.663, 4.085, 8.775], [6.497, 1.121, 10.063], [3.658, 9.743, 9.686], [8.411, 4.256, 11.303], [4.029, 6.759, 10.996], [1.937, 1.797, 9.063], [9.708, 3.642, 13.413], [9.102, 10.183, 6.354], [2.8, 1.732, 5.018], [9.939, 0.973, 8.583], [10.882, 7.806, 24.385], [5.368, 1.065, 17.269], [9.134, 10.148, 21.115], [7.382, 2.558, 24.387], [10.78, 4.645, 19.812], [2.135, 3.851, 24.759], [3.882, 1.083, 22.998], [5.676, 10.244, 21.145], [10.881, 9.057, 22.801], [3.882, 2.556, 24.385], [7.421, 3.606, 20.733], [2.243, 6.094, 19.534], [9.114, 8.876, 18.382], [9.135, 6.213, 19.564], [9.132, 1.412, 24.812], [3.882, 6.334, 23.0], [7.383, 6.333, 22.999], [9.131, 9.101, 24.759], [9.133, 5.22, 23.286], [6.81, 9.88, 18.887], [10.883, 6.335, 22.996], [2.131, 1.41, 24.81], [7.369, 8.59, 17.439], [9.2, 2.525, 21.085], [5.835, 2.411, 20.635], [10.835, 8.904, 20.633], [3.882, 7.807, 24.386], [5.632, 1.41, 24.811], [2.062, 10.252, 21.118], [9.017, 5.246, 17.579], [10.882, 1.084, 22.999], [7.136, 4.848, 19.103], [2.575, 1.095, 17.184], [5.633, 6.66, 24.811], [3.959, 3.583, 20.697], [7.381, 9.056, 22.803], [10.881, 3.808, 22.805], [10.948, 7.076, 18.888], [7.493, 8.943, 20.688], [5.447, 0.836, 19.387], [7.384, 7.806, 24.386], [1.051, 9.688, 18.811], [1.281, 7.127, 16.099], [5.628, 3.851, 24.76], [9.129, 3.853, 24.761], [3.832, 7.337, 19.188], [7.382, 1.084, 22.999], [5.664, 4.933, 21.165], [9.135, 6.66, 24.812], [5.632, -0.03, 23.286], [7.908, 2.6, 18.53], [10.925, 2.026, 19.147], [3.882, 3.807, 22.801], [2.17, 0.863, 19.345], [5.574, 6.271, 19.545], [2.131, -0.029, 23.284], [5.427, 5.722, 14.394], [5.632, 5.221, 23.287], [5.632, 9.101, 24.76], [9.131, -0.028, 23.286], [7.382, 3.806, 22.803], [0.639, 10.006, 16.025], [3.82, 8.739, 20.721], [2.13, 9.101, 24.757], [8.749, 5.13, 21.163], [2.001, 2.41, 21.049], [3.882, 9.055, 22.802], [10.882, 2.557, 24.387], [10.707, 8.585, 17.299], [2.131, 5.221, 23.287], [2.131, 6.66, 24.811], [9.247, 7.665, 20.926], [2.348, 8.839, 12.031], [5.39, 5.802, 16.128], [0.814, 0.617, 10.967], [10.835, 3.059, 20.609], [2.84, 4.963, 14.39], [4.094, 1.214, 14.555], [1.252, 5.658, 10.152], [9.013, 10.499, 14.507], [2.426, 5.0, 21.163], [0.501, 4.529, 15.461], [6.19, 4.271, 16.644], [7.398, 7.332, 19.256], [10.47, 6.434, 9.211], [3.866, 10.085, 19.225], [10.761, 1.929, 15.114], [6.602, 1.282, 13.476], [4.032, 4.866, 19.18], [1.963, 5.519, 16.07], [5.621, 7.713, 20.947], [8.68, 3.29, 15.856], [7.844, 3.932, 17.389], [0.839, 9.517, 11.904], [3.979, 0.519, 16.278], [2.497, 6.839, 10.466], [1.766, 4.939, 17.702], [3.774, 2.1, 19.325], [6.137, 6.922, 17.196], [6.817, 9.504, 15.713], [5.075, 1.653, 12.928], [2.017, 7.68, 20.883]]}, "run_times": ["melt and quench of 2 cells with the learned potential PET-MAD, 64 runs (174 atoms): 3,781 to 7,024 s each on 4 vCPUs (AMD EPYC, Intel Xeon).", "r²SCAN relaxation, 128 runs (174 atoms): 132 to 1,080 s each on 16 vCPUs (AMD EPYC, Intel Xeon).", "HSE06 single point, 3 runs (174 atoms): 662 to 1,084 s each on 16 vCPUs (AMD EPYC, Intel Xeon)."]}